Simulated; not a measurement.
{"formula": "CaPtAu2", "space_group": "P4/mmm", "property": "optical response and colour of a metal", "method": {"name": "r²SCAN", "program": "dft", "known_error": "In our tests on 21 metals, its reflectance near 633 nm missed the measured one by 4 percentage points in the median, but by 19 to 28 in copper, TiN and AuAl₂, and in an earlier test by 38 in VN."}, "notes": ["The spectrum is that of independent particles, without local fields or spin–orbit coupling. The free electrons' damping isn't calculated, but taken as 0.1 eV. The transitions between bands are smeared by 0.1 eV, and their lifetimes, which would smooth peaks and dips, are left out.", "A reflectance is a flat surface's at normal incidence, and the colour is that of its mirror reflection in daylight. They and ε are means over polarisations. The film is free-standing and has that mean ε, and the sunlight is AM1.5G. The sphere is far smaller than the wavelength, and a value for a range is a mean over photon energy.", "r²SCAN puts the filled d bands of Au too high, so any transitions from them begin too low, in a true metal by some tenths of an eV.", "The lowest plasmon is taken as the first energy at which ε₁ rises through zero with an ε₂ under 2, or under 5 if that zero is sharp. The strongest peak of energy loss can lie far higher. Over 8 eV ε₁ often grazes zero, so the plasmon can be many eV wide, and another zero could have counted. Its energy hasn't been tested against measurement."], "structure": {"cell": {"a": 4.202, "c": 4.14}, "sites": [["Ca", "1a", 0, 0, 0], ["Pt", "1c", 0.5, 0.5, 0], ["Au", "2e", 0, 0.5, 0.5]], "relaxed_in": "r²SCAN", "starting_structure": "a calculated one from the Alexandria database"}, "values": {"unscreened_plasma_energy_of_free_electrons_eV": 4.93, "least_unscreened_plasma_energy_over_polarisations_eV": 4.28, "polarisation_of_plasmon_and_onset": "across c", "lowest_plasmon_eV": 11.36, "interband_onset_eV": null, "reflectance_percent": {"450 nm": 54, "550 nm": 57, "633 nm": 67, "650 nm": 69}, "permittivity_at_633_nm": {"ε1": -12, "ε2": 17}, "interband_ε2": {"0.5 eV": 45, "0.75 eV": 49, "1 eV": 46, "1.25 eV": 38, "1.5 eV": 31, "2 eV": 16, "3 eV": 11, "5 eV": 5.8}, "plasmonic_quality_−ε1/ε2_at_633_nm": 0.68, "colour_CIELAB": {"L*": 81, "a*": 6, "b*": 5, "C*": 8}, "sunlight_absorbed_by_an_opaque_piece_percent": 35, "daylight_through_a_10_nm_film_percent": 29, "width_of_hyperbolic_range_eV": 0.0, "absorption_of_a_small_sphere_in_water_um2_per_um3": {"400 to 700 nm": 19, "700 to 1350 nm": 3.8}, "mean_interband_ε2_from_800_to_2500_nm": 43}, "ground_state": {"method": "r²SCAN", "program": "dft", "energy_above_hull_meV_per_atom": 99, "magnetic_order": "none"}, "notes_on_the_results": {"notes": ["The free electrons' plasma energy is 4.93 eV (5.2 across c and 4.3 along c). The plasmon is given for light polarised across c, where the crystal conducts best. That polarisation's ε₁ first rises through zero at 6.71 eV, but with an ε₂ of 3.7 that is too damped to count as a plasmon. With such a loss a zero counts only if its width is under a fifth of its energy, and this one's width is 4.51 eV. The lowest zero that is sharp, or has little loss, is the plasmon at 11.36 eV.", "Up to 8 eV, the mean ε₂ of the transitions between bands has a local peak of 53 at 0.7 eV. For light polarised across c, the ε₂ of the transitions between bands is already over 1 at 0.3 eV, the lowest energy that is looked at, so no onset is given. A clear window, in which it stays under 1 just above the plasmon, is looked for only where the plasmon lies under 5 eV.", "At 633 nm, depending on the polarisation, it reflects 67% across c and 69% along c, a contrast of 2 points.", "The absorption of a small sphere of it in water has no strong, clear peak between 0.5 and 5 eV, but rises to 79 μm² per μm³ by 5 eV. The sphere's plasmon needs ε₁ near −3.5 and a small ε₂.", "From 0.57 eV to 1.41 eV, ε₁ is negative for one polarisation and positive for another, and that is the widest of several such stretches. But to count as hyperbolic it has to be larger in size than ε₂ in both, and no such range is 0.05 eV wide. Within that stretch it comes nearest at 0.76 eV, where ε is −33 + 63i across c and 29 + 34i along c."]}, "run_times": {"this_property": ["r²SCAN single point with independent-particle optics (4 atoms, 800 k-points, 200-point k-mesh for the optics, 68 bands, k·p interpolation between the k-points): 20 s on 4 vCPUs (AMD EPYC)."]}}